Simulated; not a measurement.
{"formula": "Na3MgF6", "space_group": "R-3", "property": "relaxed structure and formation energy", "method": {"name": "r²SCAN", "program": "dft", "known_error": "On oxides and halides in our tests, it missed measured formation enthalpies by 0.07 eV per atom and volumes by 1% on average. Its competing phases and elements may have used any of our builds. Put on one zero, their energies agreed within 0.13 meV per atom in nine of ten, but about one magnetic run in fifty ended in another state."}, "notes": ["A learned potential took the relaxation's first steps, and DFT finished it. No distortion of lower symmetry was looked for, except any that an order of spins or orbitals brings, so the crystal may be unstable against one.", "The hull is built from a list of measured and predicted phases of these elements, in the same method. Most of those were relaxed by a learned potential and then loosely by DFT, which in a few left the potential's cell as it was.", "A label such as Mg1 counts that element's sites, in the structure's order.", "The formation energy is relative to bcc Na, hcp Mg and F₂ molecules.", "Our list of phases has no other structure of this formula, so none was compared.", "r²SCAN can give a metal moments that are too large, or that the real one lacks, and can choose the wrong order."], "caution": "Some of these results are doubtful; see the notes after them.", "structure": {"cell": {"a": 9.307, "c": 10.728}, "sites": [["Na", "18f", 0.0409, 0.2705, 0.2024], ["Mg", "3a", 0, 0, 0], ["Mg", "3b", 0, 0, 0.5], ["F", "18f", 0.0263, 0.1808, 0.8911], ["F", "18f", 0.0263, 0.192, 0.4024]], "relaxed_in": "r²SCAN", "before_relaxation": {"source": "a calculated one from the Alexandria database", "space_group": "R-3", "cell": {"a": 9.464, "c": 11.004}, "sites": [["Na", "18f", 0.0396, 0.2691, 0.205], ["Mg", "3a", 0, 0, 0], ["Mg", "3b", 0, 0, 0.5], ["F", "18f", 0.0259, 0.18, 0.8914], ["F", "18f", 0.0279, 0.1922, 0.4037]]}}, "values": {"formation_energy_eV_per_atom": -2.854, "energy_above_hull_meV_per_atom": 88, "cohesive_energy_eV_per_atom": 3.88, "band_gap_eV": 0.0, "states_at_fermi_level_per_eV_per_atom": 1.0, "unenhanced_sommerfeld_coefficient_mJ_per_K2_per_mol_of_atoms": 2.36, "density_g_per_cm3": 2.57, "volume_Å3_per_atom": 13.41, "magnetic_order": "ferromagnetic", "kind_of_order_is_decided_in_this_method": false, "net_moment_μB_per_formula_unit": 1.0, "dimensions_of_bonding": 3, "is_polar": false, "nearest_neighbours_Å": {"Mg–F": 1.96, "Na–F": 2.25}, "neighbours": {"Na": "6 F at 2.25 to 2.35 Å", "Mg1": "6 F at 1.96 Å [MgF₆ octahedron]", "Mg2": "6 F at 1.98 Å [MgF₆ octahedron, angles 85 to 95°]", "F1": "1 Mg at 1.96 Å and 3 Na (1 at 2.25, 1 at 2.30 and 1 at 2.31 Å)", "F2": "1 Mg at 1.98 Å and 3 Na (1 at 2.25, 1 at 2.34 and 1 at 2.35 Å)"}, "shortest_distances_of_other_pairs_Å": {"Na–Mg": 3.2, "Na–Na": 3.4}, "lowest_mixture_of_other_formulas": [{"formula": "NaMgF3", "space_group": "Pnma", "share_of_atoms": 0.5, "formation_energy_eV_per_atom": -3.513, "structure_is_from": "the Materials Project"}, {"formula": "NaF", "space_group": "Fm-3m", "share_of_atoms": 0.4, "formation_energy_eV_per_atom": -2.951, "structure_is_from": "the Materials Project"}, {"formula": "F2", "space_group": "C2/c", "share_of_atoms": 0.1, "formation_energy_eV_per_atom": -0.048, "structure_is_from": "the Materials Project"}], "energy_above_that_mixture_meV_per_atom": 88}, "notes_on_the_results": {"notes": ["The states at the Fermi level are averaged over about 0.1 eV. Its bands overlap so little that this average may be what gives it most of them, so they and the Sommerfeld coefficient are only rough.", "Through its 6 F, Na shares edges with 4 Na and 2 Mg, and corners with 4 Na (Na–F–Na 114 to 124°) and 2 Mg. Through its 6 F, each Mg shares edges with 6 Na, and corners with 6 Na.", "The relaxed crystal is itself among the listed phases, one from Alexandria.", "The magnetic order is undecided, since the lowest states are too close to rank with confidence.", "Any gap is under 0.05 eV, as the valence and conduction bands touch or nearly do. The crystal's carriers and moments are those of holes in its anions' p bands. A functional without exact exchange spreads such holes too far, and so can a hybrid on the same symmetric structure. A real crystal would probably trap them, on single anions or in bonds between two, and not be a magnetic metal."]}, "run_times": {"relaxation_and_ground_state": ["The learned potential PET-MAD, first guess at the structure, which DFT may not use (20 atoms): 17 s on 4 vCPUs (AMD EPYC).", "r²SCAN single point, 2 runs (20 atoms): 11 s (81 k-points, light settings) and 29 s (54 k-points, spin-polarised) on 4 vCPUs (Intel Xeon).", "r²SCAN single point, 13 runs (spin-polarised): from 7 s (20 atoms, 81 k-points, light settings) to 52 s (40 atoms, 162 k-points) on 16 vCPUs (Intel Xeon), summing to 3.9 min.", "r²SCAN relaxation, 2 runs (spin-polarised, 4 steps): 24 s (20 atoms, 160 k-points) and 63 s (40 atoms, 162 k-points) on 16 vCPUs (Intel Xeon).", "r²SCAN single point with band energies, 2 runs (20 atoms, 324 k-points, spin-polarised): 35 s (bands at 22 k-points) and 45 s (bands at 148 k-points) on 16 vCPUs (Intel Xeon).", "Together these used 1.8 vCPU-hours."]}}